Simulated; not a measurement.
{"property": "capture of carriers at a defect's level", "host": "bixbyite Y₂O₃", "formula": "Y2O3", "space_group": "Ia-3", "defect": "vanadium (V, which isn't a vacancy) on a site of Y", "symbol": "V_Y", "level": "(+3/+2)", "lies_on": "site 2 of Y's 2 kinds (6 O at a mean 2.28 Å in the crystal)", "series": ["Capture at the levels of V_Y in bixbyite Y₂O₃", "Capture at the (+3/+2) level of V_Y in bixbyite Y₂O₃, alone and with a neighbouring defect", "Capture at the (+3/+2) level of defects on a site of Y in bixbyite Y₂O₃", "Capture at the (+3/+2) level of V on a cation's site, in several hosts"], "method": "Every value is calculated by DFT, and not measured, in our plane-wave PAW DFT code. Each is under its method's name: the screened hybrid HSE06; DD-r²SCAN, which is r²SCAN with a share of 1/ε∞ = 0.267 of unscreened exact exchange; the middle-range hybrid HISS; or plain r²SCAN, whose gap is too narrow. The cell has 160 sites, on r²SCAN's lattice, with one mean-value k-point and smooth cutoffs centred on 510 eV (HSE06 and HISS) and 540 eV (DD-r²SCAN and r²SCAN). Each charge's start came from a search of many sites, shapes and spins in r²SCAN and HSE06. HSE06 relaxed those starts. To find two states that a downhill path joins, one charge's structure is then given the other charge and relaxed. Each method relaxed both states at those spins, and followed each along the line through the minima, with closed shells kept unpolarised. Lower electronic states were searched for at both minima's structures, and not at the other points. The points take a looser SCF tolerance than the default, which moved a test's energy by under 0.2 meV. Where the carrier leaves its orbital on the defect, the difference of the two curves is extended as a straight line. Levels have Kumagai and Oba's correction (Phys. Rev. B 89, 195205), and count from that method's own band edges. The ions beyond the cell are added, as a second vibration that a point charge displaces, to the relaxation energies, Huang–Rhys factors, light, barriers and cross-sections. Cross-sections follow Alkauskas, Yan and Van de Walle (Phys. Rev. B 90, 075202), on each method's anharmonic curves. All take HSE06's electron–phonon coupling with the bands within 26 meV of the edge, uncorrected for the cell's charge, and a point charge's Sommerfeld factor at HSE06's harmonic mean mass. That analysis is by our own code. There is no spin–orbit coupling, dispersion term, vibrational entropy or narrowing of the gap by vibrations.", "lab_check": {"result": "This kind missed most of the marks that were set before it was compared with measurements. Only its levels passed. The figures are HSE06's, mostly for Si, Ge and GaN, and no gate oxide or silicon nitride was checked.", "levels": "Passed in HSE06 and DD-r²SCAN, and missed in the other two. 55 of 57 were found, and missed by 0.13 eV on average (10% of the gap), and by up to 0.67. DD-r²SCAN's missed by 0.13, HISS's by 0.18 and r²SCAN's by 0.28. Differences within a host missed by 0.14 eV, which is 90% of their mean size, though those over 0.2 eV had the right sign in 93% of pairs. The only three in oxides (Ga₂O₃ and ZnO) were all about 0.4 eV too shallow (34 to 71% of their depth). HSE06's gaps of GaN and AlN are 8% too narrow, and the other hybrids' 5 to 16% too wide. Oxides' gaps may be further off.", "relaxation_energies": "Missed. 20 were too large by 0.17 eV on average (53% of the measured mean), as an offset and not a factor, and the other hybrids' were larger still. In GaN about 0.07 eV of that comes from how the measured ones are defined. Changes within a host were good to 28%, and those over 0.1 eV had the right sign in 96% of pairs. Ten phonon energies were 37% too low, largely as they leave out the ions beyond the cell.", "light": "Missed. All 16 energies were too low, by 0.45 eV on average (17%; DD-r²SCAN's missed by 12% and HISS's by 11%) and by up to 1.3 in ZnO, though changes over 0.2 eV within a host all had the right sign. Ten widths in GaN were within 11% on average, but their order was unreliable.", "cross_sections": "Missed badly. 30 of 44 got a value. The 16 that release under three times their relaxation energy were off by a median factor of 10, and by up to 10⁵. The other 14 were off by a median factor of about 6,000, and by up to 10¹⁰ or more, nearly all too low, as were all 7 at attractive centres.", "barriers": "Missed. The cross-sections' own had a value for only 11, which missed by 0.02 eV on average, or as much as their size. Of the 16 classical barriers on the curves, 8 were under 0.1 eV, and the rest were 0.12 to 2.3 eV. So a high barrier or a small cross-section here doesn't show that the real capture is slow."}, "known_error": "A random sample, of 69 levels of 25 defects, was repeated in HSE06 in a cell about twice as large, at one k-point. In gaps over 2 eV the levels moved by 0.3% of the gap on average, the relaxation energies by 1.5% of their mean and the barriers by 5% of theirs. In narrower gaps those were 1.3%, 7% and 27%, the last mostly in a few cases. Cross-sections typically moved under twofold, but at worst by over 10⁵ (in Ge). By the later, fuller set of those repeats, about one in nine distances between the minima, and one in seven Huang–Rhys factors, moved by 10% or more. Searching 26 crossings in all coordinates changed their barriers by about 20% of their mean, and lowered 5 by over 0.1 eV. In a small cell, VASP's HSE06 repeated 172 sums of the two relaxation energies to 0.3% of their mean in the wider gaps, and to 0.5% in the narrower. In one more it ended in another electronic state, and was 55% higher. A barrier that rests on an extended curve is rough. Searching 47 defects again, with three times the random moves, found a state that was over 0.1 eV lower at 5 of their 154 stable charges (3%), all in oxides.", "definitions": "Q is the mass-weighted distance along the straight line from the higher charge's minimum (x = 0) to the lower's (x = 1). A charge's relaxation energy is its energy at the other's structure above its own minimum. Its phonon energy is from the cell's curvature along Q about that minimum, and its Huang–Rhys factor counts the phonons in its relaxation. A barrier on the curves is the least classical energy at which the two states meet, with the carrier at its band's edge. Tunnelling or a crossing off the line can make a real activation energy far lower, and a repulsive centre's field adds to it. Marcus's is (released − λ)²/4λ, for the mean relaxation energy λ, where the two are within twofold. A capture is inverted if it releases more than the final charge's relaxation energy. Light's energies are vertical ones, between the level and that band's edge. They're given where they lie in the gap and both charges keep the carrier on the defect, and don't show that it glows. A width is at half height, for a Gaussian. It takes one vibration along the line for all those in the cell, and so is narrower than they would give wherever soft and stiff ones both take part. A cross-section is for direct capture by many phonons alone, into one final structure, and is the coefficient over √(3kT/m), with the density-of-states mass. It leaves out capture through excited or hydrogen-like states, other vibrations, Auger capture and light, so a real one can be far larger. The carrier is taken to be in its band, though many oxides trap holes by themselves. A host's atom between the sites, with an empty site beside it, has sometimes just swung aside by about 1 Å, with its bonds whole. A small v is a vacancy.", "notes_with_values_in_HSE06_unless_they_name_another_method": ["In this host HSE06 traps a hole with no defect, about 0.13 eV from its band's edge. So a defect binds one only by as much as its level is deeper than that.", "Some of these results are doubtful; see the notes after them."], "band_gap_eV": {"HSE06": 5.66, "DD-r²SCAN": 6.82, "HISS": 6.42, "r²SCAN": 4.67}, "level_above_valence_band_eV": {"HSE06": 0.29, "DD-r²SCAN": 1.04, "HISS": 0.82, "r²SCAN": -0.39}, "distance_between_the_minima_u½Å": {"HSE06": 3.06, "DD-r²SCAN": 3.17, "HISS": 3.22, "r²SCAN": 3.12}, "longest_move_of_an_atom_Å": {"HSE06": 0.24, "DD-r²SCAN": 0.22, "HISS": 0.23, "r²SCAN": 0.39}, "part_of_each_relaxation_energy_from_ions_beyond_the_cell_eV": 0.29, "states": [{"charge": 3, "net_spin_μB": 1, "structure_in_HSE06": "One V lies on a 6-fold site of Y, with 5 O at 1.73 to 2.42 Å.", "relaxation_is_a_rough_one_from_an_extended_curve_in": "HSE06 and r²SCAN", "relaxation_energy_eV": {"HSE06": 1.16, "DD-r²SCAN": 1.35, "HISS": 1.41, "r²SCAN": 1.05}, "phonon_energy_meV": {"HSE06": 30, "DD-r²SCAN": 31, "HISS": 31, "r²SCAN": 25}, "Huang_Rhys_factor": {"HSE06": 33.0, "DD-r²SCAN": 38.0, "HISS": 40.0, "r²SCAN": 34.0}}, {"charge": 2, "net_spin_μB": 0, "structure_in_HSE06": "One V lies on a 6-fold site of Y, with 4 O at 1.74 to 1.75 Å.", "relaxation_energy_eV": {"HSE06": 1.35, "DD-r²SCAN": 1.43, "HISS": 1.47, "r²SCAN": 1.18}, "phonon_energy_meV": {"HSE06": 31, "DD-r²SCAN": 31, "HISS": 31, "r²SCAN": 27}, "Huang_Rhys_factor": {"HSE06": 38.0, "DD-r²SCAN": 40.0, "HISS": 41.0, "r²SCAN": 37.0}}], "electron_capture": {"reaction": "V_Y(+3) + e⁻ → V_Y(+2)", "centre": "attractive", "energy_released_eV": {"HSE06": 5.37, "DD-r²SCAN": 5.78, "HISS": 5.6, "r²SCAN": 5.06}, "barrier_rests_on_an_extended_curve_in": "r²SCAN", "barrier_on_the_curves_eV": {"HSE06": "over 2.5", "DD-r²SCAN": "over 2.5", "HISS": "over 2.5", "r²SCAN": "over 2.5"}, "Marcus's_barrier_eV": {"HSE06": "over 2.5", "DD-r²SCAN": "over 2.5", "HISS": "over 2.5", "r²SCAN": "over 2.5"}, "emitted_light_eV": {"HSE06": 4.02, "DD-r²SCAN": 4.35, "HISS": 4.13, "r²SCAN": 3.88}, "its_width_at_0_K_eV": {"HSE06": 0.55, "DD-r²SCAN": 0.56, "HISS": 0.56, "r²SCAN": 0.53}, "doubts_on_the_cross_section": "In HSE06 the capture releases over three times its relaxation energy, where one vibration gives far too little, and other routes usually take over. An attractive centre often captures much faster through its hydrogen-like states.", "direct_multiphonon_cross_section_at_300_K_cm²": {"HSE06": "under 1e-24", "DD-r²SCAN": "under 1e-24", "HISS": "under 1e-24", "r²SCAN": "under 1e-24"}, "in_HSE06": {"coupling_eV_per_u½Å": 0.016, "coupling_taken_at": "V_Y(+3)", "Sommerfeld_factor_at_300_K": 28.0}}, "hole_capture": {"reaction": "V_Y(+2) + h⁺ → V_Y(+3)", "centre": "repulsive", "energy_released_eV": {"HSE06": 0.29, "DD-r²SCAN": 1.04, "HISS": 0.82, "r²SCAN": -0.39}, "barrier_rests_on_an_extended_curve_in": "r²SCAN", "barrier_on_the_curves_eV": {"DD-r²SCAN": 0.02, "HISS": 0.07}, "Marcus's_barrier_eV": {"HSE06": 0.19, "DD-r²SCAN": 0.02, "HISS": 0.07, "r²SCAN": 0.5}, "absorbed_light_that_frees_the_carrier_eV": {"HSE06": 1.64, "DD-r²SCAN": 2.47, "HISS": 2.29, "r²SCAN": 0.79}, "doubts_on_the_cross_section": "A point charge overstates the repulsion of so heavy or weakly screened a carrier.", "direct_multiphonon_cross_section_at_300_K_cm²": {"HSE06": "under 1e-24", "DD-r²SCAN": 4.7e-22, "HISS": 7.6e-23, "r²SCAN": "under 1e-24"}, "in_HSE06": {"coupling_eV_per_u½Å": 0.0087, "coupling_taken_at": "V_Y(+3)", "Sommerfeld_factor_at_300_K": 2.9e-07}}, "agreement_between_methods": {"the_level_lies": {"in the gap's lower half": "HSE06, DD-r²SCAN and HISS", "outside the gap": "r²SCAN"}, "the_lower_barrier_on_the_curves_is": {"the hole's": "HSE06, DD-r²SCAN, HISS and r²SCAN"}, "the_electron's_capture_is": {"inverted": "HSE06, DD-r²SCAN, HISS and r²SCAN"}, "the_hole's_capture_is": {"not inverted": "HSE06, DD-r²SCAN, HISS and r²SCAN"}, "range_of_λ_among_the_hybrids_as_percent_of_its_mean": 14}, "atoms_in_HSE06": {"orbital_that_takes_the_carrier": "By Löwdin's projections at x = 0.5 and one k-point, which can make like atoms differ, it has 66% on O6 (mostly p) and 10% on O7 (mostly p), and 3% on the half of the atoms that is furthest from the defect.", "bonds_and_near_distances_that_change_most_Å_from_+3_to_+2": ["O5–V1 2.421 → 2.715", "O6–V1 2.988 → 2.711", "Y2–O6 2.362 → 2.197", "Y1–O6 2.323 → 2.180", "Y3–O9 2.241 → 2.362", "Y2–O8 2.199 → 2.308"], "columns": "atom | place at x = 0, in Å from the defect's middle | move to x = 1, in Å | moments at x = 0 and 1, in μB | Bader charges likewise", "nearest_atoms": ["V1 | 0.00 0.00 0.00 | 0.04 0.07 -0.05 | -0.01 0.00 | 2.37 2.38", "O1 | 1.21 -0.85 0.91 | -0.03 0.01 -0.01 | 0.00 0.00 | -1.23 -1.22", "O2 | -0.80 1.19 0.99 | 0.07 -0.05 0.12 | 0.04 0.00 | -1.20 -1.23", "O3 | 1.06 0.98 -1.00 | 0.12 0.01 0.00 | 0.02 0.00 | -1.22 -1.23", "O4 | -0.82 -0.89 -1.27 | 0.09 -0.10 0.06 | 0.03 0.00 | -1.23 -1.23", "O5 | -1.46 -1.45 1.28 | -0.13 -0.12 0.10 | 0.00 0.00 | -1.45 -1.45", "O6 | -1.73 1.89 -1.53 | 0.15 -0.18 0.06 | 0.78 0.00 | -0.90 -1.45", "Y1 | 0.14 2.44 -2.80 | -0.09 -0.02 0.06 | 0.01 0.00 | 2.24 2.23", "Y2 | -2.60 0.08 -2.78 | 0.04 0.09 0.08 | 0.01 0.00 | 2.24 2.24", "Y3 | -2.60 2.78 0.34 | 0.06 -0.06 -0.14 | 0.00 0.00 | 2.23 2.23", "O7 | -3.55 3.85 -1.31 | -0.05 0.06 -0.01 | 0.09 0.00 | -1.42 -1.47", "O8 | -3.56 -1.41 -4.08 | 0.01 0.01 0.01 | 0.00 0.00 | -1.48 -1.49", "O9 | -4.03 4.00 1.56 | 0.02 -0.01 -0.02 | 0.00 0.00 | -1.48 -1.49"]}, "curves_in_HSE06": {"columns": "x | Q in u½Å | the cell's energy in eV above its own minimum, of V_Y(+3) | of V_Y(+2). Brackets mark a point that the curve leaves out, as one charge's electrons are changing their state there or before it, and a dash one that wasn't obtained.", "points": ["-1.54 | -4.72 | 2.616 | 6.727", "-1.15 | -3.51 | 1.410 | 4.798", "-0.76 | -2.33 | 0.609 | 3.239", "-0.38 | -1.17 | 0.149 | 2.000", "0.00 | 0.00 | 0.000 | 1.056", "0.25 | 0.76 | 0.061 | 0.598", "0.50 | 1.53 | 0.235 | 0.268", "0.75 | 2.29 | 0.502 | 0.067", "1.00 | 3.06 | (0.742) | 0.000", "1.36 | 4.16 | (0.887) | 0.143", "1.74 | 5.31 | – | 0.605", "2.12 | 6.47 | – | 1.404", "2.51 | 7.67 | – | 2.604"]}, "host_crystal": {"primitive_cell_Å": ["5.3045 5.3045 5.3045", "5.3045 -5.3045 -5.3045", "-5.3045 5.3045 -5.3045"], "supercell_matrix": [[-1, 1, 0], [0, -1, 1], [1, 2, 1]], "nearest_image_Å": 15, "means_over_directions_in_r²SCAN": {"optical_permittivity": 3.75, "static_permittivity": 12.8, "mean_longitudinal_optical_phonon_meV": 74}, "masses_of_one_band_and_valley_in_HSE06": {"electron": {"density_of_states": 0.52, "harmonic_mean": 0.52}, "hole": {"density_of_states": 2.9, "harmonic_mean": 2.5}}}, "notes_on_the_results": {"notes_with_values_in_HSE06_unless_they_name_another_method": ["In r²SCAN the level lies outside the gap, so one of the two charges would give up its carrier to a band.", "With no defect, this host traps two holes in HSE06 as an O–O bond, and this level is little deeper than that, if at all. "]}, "run_times": ["HSE06 relaxation and search for lower electronic states in our DFT code, 3 runs (160 atoms): 32 to 40 s each on one H100.", "HSE06 in our DFT code: both charges' relaxations, the points of both curves, and the searches for lower electronic states (160 atoms): 299 s on one H100.", "HSE06 relaxation of the perfect supercell, and band edges in the primitive cell, in our DFT code (160 atoms): 20 s on one H200.", "HSE06 electron–phonon couplings with the band edges in our DFT code (160 atoms): 216 s on one H100.", "DD-r²SCAN in our DFT code: both charges' relaxations, the points of both curves, and the searches for lower electronic states (160 atoms): 370 s on one H100.", "DD-r²SCAN relaxation of the perfect supercell, and band edges in the primitive cell, in our DFT code (160 atoms): 20 s on one H200.", "HISS in our DFT code: both charges' relaxations, the points of both curves, and the searches for lower electronic states (160 atoms): 304 s on one H100.", "HISS relaxation of the perfect supercell, and band edges in the primitive cell, in our DFT code (160 atoms): 37 s on one H200.", "r²SCAN in our DFT code: both charges' relaxations, the points of both curves, and the searches for lower electronic states (160 atoms): 1,254 s on 32 vCPUs (Intel Xeon 6975P-C).", "r²SCAN relaxation of the perfect supercell, and band edges in the primitive cell, in our DFT code (160 atoms): 18 s on 32 vCPUs (AMD EPYC)."]}